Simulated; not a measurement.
{"formula": "Si", "space_group": "P2_1/m", "property": "Bader charges", "method": {"name": "r²SCAN, with Bader's analysis of the density", "program": "our DFT code", "known_error": "In our tests on over 100 crystals, our DFT code's and VASP's mean charges of an element differed by 0.01 e in the median, and by about 0.3 e at most, in perchlorates, where our DFT code's match a calculation with all the electrons."}, "notes": ["Sites are numbered by element in the order of the structure's list, and are given only where an element's atoms differ by 0.05 e or more.", "A Bader charge is not an oxidation state: in a salt it's usually smaller, and in an alloy it also counts how the atoms share the space.", "Our own script averages the atoms' charges, and gives any maximum of the density on a bond between two like atoms of a non-metal or metalloid to those atoms."], "caution": "The crystal's structure or ground state is in some doubt; see the notes after the results.", "structure": {"cell": {"a": 6.631, "b": 3.844, "c": 14.768, "beta": 98.49}, "sites": [["Si", "2e", 0.011, 0.25, 0.2871], ["Si", "2e", 0.2303, 0.25, 0.9219], ["Si", "2e", 0.2835, 0.25, 0.0832], ["Si", "2e", 0.4811, 0.25, 0.6951], ["Si", "2e", 0.5367, 0.25, 0.8586], ["Si", "2e", 0.7081, 0.25, 0.3538], ["Si", "2e", 0.8102, 0.25, 0.6527], ["Si", "2e", 0.8944, 0.25, 0.5021], ["Si", "2e", 0.9581, 0.25, 0.1277]], "relaxed_in": "r²SCAN", "starting_structure": "a calculated one from the Open Quantum Materials Database"}, "values": {"mean_charges_e": {"Si": 0.0}, "charges_of_unlike_sites_e": {"Si1": -0.03, "Si2": 0.0, "Si3": 0.01, "Si4": 0.04, "Si5": 0.0, "Si6": 0.0, "Si7": -0.01, "Si8": -0.03, "Si9": 0.01}, "mean_basin_volumes_Å3": {"Si": 20.6}}, "ground_state": {"method": "r²SCAN", "program": "our DFT code", "energy_above_hull_meV_per_atom": 37, "magnetic_order": "none"}, "notes_on_the_results": {"notes": ["The remaining notes are on the crystal's structure and ground state.", "Another structure of this formula, a measured one (COD 4104917) in space group Fd-3m, lies 37 meV per atom below the crystal.", "At its size, the gap in r²SCAN is typically 20 to 40% too narrow, by our tests, and can be under half the real one."]}, "run_times": {"this_property": ["Our DFT code, r²SCAN single point with Bader charges (18 atoms, 100 k-points): 8 s on 16 vCPUs (AMD EPYC)."]}}